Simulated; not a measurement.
{"formula": "TbRhSn", "space_group": "P-62m", "property": "pair of antisites", "of": {"defect": "Rh and Sn on each other's sites", "charge": 0}, "method": {"name": "r²SCAN supercell, relaxed in a fixed cell", "program": "our DFT code", "known_error": "It wasn't checked against measurement; in our tests larger cells changed it by up to 0.52 eV, and may change it by more where the two atoms aren't neighbours or leave their sites."}, "notes": ["Two nearby atoms of unlike elements, from among Rh, Sn and Tb, were exchanged in a supercell of 54 atoms that repeats every 10.8 Å, and all atoms were relaxed in the fixed cell.", "An element's sites are numbered in the order in which the structure lists them.", "The values leave out spin–orbit coupling.", "The remaining notes are on the crystal's structure and ground state.", "Tb is calculated as trivalent, with its 4f electrons held in the core, so their moment and levels are left out. Its PAW file is pslibrary's, regenerated with an added f projector that was set by agreement with VASP.", "The ground state's values with spin–orbit coupling are our DFT code's without it, plus the changes that VASP finds in r²SCAN, since our DFT code can't add it with our PAW files that hold 4f electrons in the core."], "caution": "The crystal's structure or ground state is in some doubt; see the notes after the results.", "structure": {"cell": {"a": 7.524, "c": 3.852}, "sites": [["Tb", "3f", 0.4072, 0, 0], ["Rh", "1a", 0, 0, 0], ["Rh", "2d", "1/3", "2/3", 0.5], ["Sn", "3g", 0.7399, 0, 0.5]], "relaxed_in": "r²SCAN", "starting_structure": "a calculated one from the Materials Project"}, "values": {"energy_to_exchange_two_nearby_atoms_eV": 1.84}, "ground_state": {"method": "r²SCAN", "program": "our DFT code", "energy_above_hull_meV_per_atom": 0, "magnetic_order_without_4f_moments": "none"}, "notes_on_the_results": {"notes": ["The cheapest pair that stays exchanged is Rh2–Sn (2.82 Å), whose exchange takes 1.84 eV.", "The mean distance to the atoms that were nearest to each site goes from 2.93 to 3.04 Å with Sn on Rh2's site (6 Tb, 1 Rh and 2 Sn, which end at 2.69 to 3.19 Å) and from 2.79 to 2.79 Å with Rh on Sn's site (3 Rh and 1 Sn, which end at 2.69 to 3.01 Å).", "The swap is set against the supercell relaxed without it, which lies 0.08 eV under the undistorted crystal. A learned potential (PET-OMat) gave DFT its first guesses, and found no other low minimum by pushing the atoms around this pair, leaving aside any in which it goes back. Also relaxed: Sn–Tb (3.16 Å), 0.32 eV higher; Sn–Tb (3.31 Å), 0.52 eV higher; Rh1–Tb (4.92 Å), 2.72 eV higher; Rh1–Tb (4.46 Å), 3.06 eV higher; Rh2–Tb (5.65 Å), 3.56 eV higher; another Rh2–Tb (5.65 Å), 3.81 eV higher. Part of that comparison is only on the relaxation's coarser k-points. Rh2–Tb (2.99 Å) and Rh1–Tb (3.06 Å) don't count, since on relaxing one of the two atoms goes back to its own site. A further pair was relaxed only with that potential, which puts Rh1–Sn (2.75 Å) higher, though it can misrank them.", "The remaining notes are on the crystal's structure and ground state.", "Learned potentials relaxed some other structures of this formula and put them higher, and DFT didn't calculate them, so one may still be lower."]}, "run_times": {"this_property": ["The learned potential PET-OMat, relaxations of a supercell with an antisite pair, 2 runs (54 atoms): 38 s (4 defect positions) and 76 s (6 defect positions) on 16 vCPUs (AMD EPYC).", "Our DFT code, r²SCAN relaxation in a fixed cell, 9 runs (54 atoms, 3×3×3 k-mesh): from 90 s (5 steps) to 7.0 min (16 steps) on 16 vCPUs, summing to 30 min.", "Our DFT code, r²SCAN relaxation in a fixed cell, 2 runs (54 atoms, 3×3×3 k-mesh): 8 s (8 steps) and 9 s (7 steps) on one H100 GPU.", "Our DFT code, r²SCAN single point, 11 runs (54 atoms): from 2.0 min to 6.7 min (both of those: 3×3×3 k-mesh, spin-polarised) on 16 vCPUs, summing to 47 min.", "Our DFT code, r²SCAN single point, 9 runs: from 22 s (9 atoms, 162 k-points) to 16 min (54 atoms, 3×3×3 k-mesh, spin-polarised) on 4 vCPUs, summing to 64 min.", "Our DFT code, r²SCAN single point, 3 runs (54 atoms, 3×3×3 k-mesh, spin-polarised): 9 s each on one H100 GPU, summing to 26 s.", "Together these used 25 vCPU-hours and 43 s of an H100.", "Its runs, timed or not, include those on the perfect crystal."]}}